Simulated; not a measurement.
{"formula": "Pd3SnSb", "space_group": "Cm", "property": "Mössbauer parameters", "of": {"nucleus": "121Sb"}, "method": {"name": "r²SCAN", "program": "dft", "known_error": "In our tests its isomer shifts missed 16 measured ones by 0.5 mm/s on average, and its quadrupole couplings missed 83 measured ones of various elements, three of them Sb's, by 10% in the median."}, "notes": ["The parameters are for atoms at rest. Velocities are for the γ ray of 37.13 keV. The coupling is eQVzz, for the ground level's tabulated quadrupole moment Q of −543 mb (Stone, IAEA, INDC(NDS)-0833, 2021).", "The isomer shift is against InSb, from the density at the nucleus by a straight line that is fitted to the measured shifts of 16 sites. In our tests that line put InSb itself at +0.47 mm/s, and not at zero. How well it ranks similar crystals hasn't been tested.", "Spin–orbit coupling is left out, which can move the gradients at and beside Sn and Sb. In our tests it moved some heavy elements' by next to nothing, and Bi's in Bi₂Se₃ by over half."], "values": {"sites": {"Sb": {"isomer_shift_mm_per_s": 0.3, "quadrupole_coupling_mm_per_s": -4.3, "Vzz_1e21_V_per_m2": 9.81, "asymmetry": 0.24, "Vzz_axis": "at 64° to its shortest bond (to Pd)"}}}, "structure": {"cell": {"a": 7.982, "b": 4.318, "c": 5.571, "beta": 95.25}, "sites": [["Pd", "2a", 0, 0, 0], ["Pd", "2a", 0.077, 0, 0.5218], ["Pd", "2a", 0.3658, 0, 0.2545], ["Sn", "2a", 0.6905, 0, 0.2371], ["Sb", "2a", 0.3901, 0, 0.7423]], "relaxed_in": "r²SCAN", "starting_structure": "a calculated one from the Alexandria database"}, "ground_state": {"method": "r²SCAN", "program": "dft", "energy_above_hull_meV_per_atom": 78, "magnetic_order": "none"}, "notes_on_the_results": {"notes": ["By Löwdin's projections, Sb's valence shell holds 1.63 s and 3.31 p electrons, of which the p orbital along the axis of Vzz holds 1.07 electrons, and the two across it 1.12 each on average. These counts move charge from anions to cations, so they compare only between sites with like neighbours, and to about 0.03 electron. In our tests an imbalance of under 0.2 electron followed the gradient poorly. In a few test crystals an s electron was worth about −19 mm/s of shift, and a p electron +1."]}, "run_times": {"this_property": ["r²SCAN single point with electric field gradients, 2 runs (5 atoms): 20 s (1,920 k-points) and 33 s (4,224 k-points) on 16 vCPUs (AMD EPYC).", "r²SCAN single point (5 atoms, 972 k-points): 53 s on 4 vCPUs (AMD EPYC).", "Together these used 18 vCPU-minutes."]}}